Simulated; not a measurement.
{"formula": "Mg3Ni2Si4", "space_group": "C2/m", "property": "optical response and colour of a metal", "method": {"name": "r²SCAN", "program": "dft", "known_error": "In our tests on 21 metals, its reflectance near 633 nm missed the measured one by 4 percentage points in the median, but by 19 to 28 in copper, TiN and AuAl₂, and in an earlier test by 38 in VN."}, "notes": ["The spectrum is that of independent particles, without local fields or spin–orbit coupling. The free electrons' damping isn't calculated, but taken as 0.1 eV. The transitions between bands are smeared by 0.1 eV, and their lifetimes, which would smooth peaks and dips, are left out.", "A reflectance is a flat surface's at normal incidence, and the colour is that of its mirror reflection in daylight. They and ε are means over polarisations. The film is free-standing and has that mean ε, and the sunlight is AM1.5G. The sphere is far smaller than the wavelength, and a value for a range is a mean over photon energy. The dip is the lowest clear local minimum from 390 to 750 nm, and its place is only rough.", "The lowest plasmon is taken as the first energy at which ε₁ rises through zero with an ε₂ under 2, or under 5 if that zero is sharp. The strongest peak of energy loss can lie far higher. Over 8 eV ε₁ often grazes zero, so the plasmon can be many eV wide, and another zero could have counted. Its energy hasn't been tested against measurement."], "values": {"unscreened_plasma_energy_of_free_electrons_eV": 4.9, "least_unscreened_plasma_energy_over_polarisations_eV": 3.27, "polarisation_of_plasmon_and_onset": "in the direction in which the crystal conducts best", "lowest_plasmon_eV": 16.77, "interband_onset_eV": null, "reflectance_percent": {"450 nm": 54, "550 nm": 48, "633 nm": 49, "650 nm": 49}, "permittivity_at_633_nm": {"ε1": 3.3, "ε2": 16}, "dip_in_reflectance": {"wavelength_nm": 560, "reflectance_percent": 48}, "interband_ε2": {"0.5 eV": 69, "0.75 eV": 42, "1 eV": 27, "1.25 eV": 17, "1.5 eV": 14, "2 eV": 16, "3 eV": 19, "5 eV": 8.0}, "colour_CIELAB": {"L*": 75, "a*": 2, "b*": -5, "C*": 6}, "sunlight_absorbed_by_an_opaque_piece_percent": 42, "daylight_through_a_10_nm_film_percent": 26, "width_of_hyperbolic_range_eV": 0.0, "absorption_of_a_small_sphere_in_water_um2_per_um3": {"400 to 700 nm": 12, "700 to 1350 nm": 6.6}, "mean_interband_ε2_from_800_to_2500_nm": 30}, "structure": {"cell": {"a": 9.701, "b": 3.968, "c": 7.483, "beta": 105.49}, "sites": [["Mg", "2a", 0, 0, 0], ["Mg", "4i", 0.3835, 0, 0.3107], ["Ni", "4i", 0.3149, 0, 0.6393], ["Si", "4i", 0.0946, 0, 0.418], ["Si", "4i", 0.2776, 0, 0.9223]], "relaxed_in": "r²SCAN", "starting_structure": "a calculated one from the Alexandria database"}, "ground_state": {"method": "r²SCAN", "program": "dft", "energy_above_hull_meV_per_atom": 91, "magnetic_order": "none"}, "notes_on_the_results": {"notes": ["The free electrons' plasma energy is 4.90 eV (6.5 along b, 4.3 at 16° from a and 3.3 at 32° from c). The plasmon is given for light polarised in the direction in which the crystal conducts best. That polarisation's ε₁ first rises through zero at 2.45 eV, but with an ε₂ of 15 that is too damped to count as a plasmon. The lowest zero that is sharp, or has little loss, is the plasmon at 16.77 eV.", "Up to 8 eV, the mean ε₂ of the transitions between bands has a local peak of 23 at 2.8 eV. For light polarised in the direction in which the crystal conducts best, the ε₂ of the transitions between bands is already over 1 at 0.3 eV, the lowest energy that is looked at, so no onset is given. A clear window, in which it stays under 1 just above the plasmon, is looked for only where the plasmon lies under 5 eV.", "At 633 nm, by axis, ε is −4.2 + 16i along b, 6.3 + 15i at 35° from a and 8.0 + 17i at 20° from c. Depending on the polarisation, the reflectance runs from 42 to 56%, a contrast of 14 points.", "The absorption of a small sphere of it in water has no strong, clear peak between 0.5 and 5 eV, but rises to 66 μm² per μm³ by 5 eV. The sphere's plasmon needs ε₁ near −3.5 and a small ε₂.", "From 1.24 eV to 2.44 eV, ε₁ is negative for one polarisation and positive for another, and that is the widest of several such stretches. But to count as hyperbolic it has to be larger in size than ε₂ in both, and no such range is 0.05 eV wide. Within that stretch it comes nearest at 1.52 eV, where ε is −13 + 14i along b and 8.6 + 18i at 29° from c."]}, "run_times": {"this_property": ["r²SCAN single point with independent-particle optics (9 atoms, 480 k-points, 240-point k-mesh for the optics, 96 bands, k·p interpolation between the k-points): 2.6 min on 4 vCPUs (Intel Xeon)."]}}